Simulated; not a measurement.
{"title": "Selective deposition: Ru(EtCp)₂ [bis(ethylcyclopentadienyl)ruthenium] on a layer of the inhibitor APTES [(3-aminopropyl)triethoxysilane] on amorphous Si₃N₄ with 4.3 NH₂ and 4.3 NH per nm²", "layer": {"each_molecule_binds_by": "APTES → SiC₉H₂₂NO₃* + H*", "molecules_in_the_full_cell": 2, "molecules_per_nm2": 1.7, "note": "The layer is taken as given here, whether or not it would form and last at a process's temperature."}, "notation": "A star marks what is bound to the surface, and an inhibitor's group is written as its formula in square brackets.", "series": [{"series": "Selective deposition: Ru(EtCp)₂ [bis(ethylcyclopentadienyl)ruthenium] on a layer of APTES [(3-aminopropyl)triethoxysilane] on each surface", "what_changes": "the surface"}, {"series": "Selective deposition: each precursor on a layer of APTES [(3-aminopropyl)triethoxysilane] on amorphous Si₃N₄ with 4.3 NH₂ and 4.3 NH per nm²", "what_changes": "the precursor"}, {"series": "Selective deposition: Ru(EtCp)₂ [bis(ethylcyclopentadienyl)ruthenium] on a layer of each inhibitor on amorphous Si₃N₄ with 4.3 NH₂ and 4.3 NH per nm²", "what_changes": "the inhibitor"}], "method": {"slab": "The slab was cut from a glass that learned NEP potentials quenched from the melt, and that r²SCAN+rVV10 relaxed to zero stress. Its lower part is held, and the cut bonds there are capped with H. The learned PET-MAD-S 1.6 annealed both the glass and the slab's top, and r²SCAN+rVV10 then chose among several forms. Learned potentials proposed the layer's packing. For this record DFT relaxed all but the 39 held atoms of the slab's 179 (Si₃₃C₁₈H₇₄N₄₈O₆), in a periodic cell of 10.73 by 10.87 Å at 87° (1.16 nm²) that is 32.5 Å high. Those atoms and that height are the full layer's.", "dft": "Plane-wave PAW DFT, with a cutoff of 540 eV (around which the plane waves fade out), the Γ point alone, Gaussian smearing of 0.01 eV and a dipole correction. Each gas is one molecule in a box, at the same cutoff. Structures were converged on r²SCAN+rVV10's own forces, to 0.05 eV/Å, or at worst 0.1, unless a doubt says otherwise, by our optimiser, in which a learned potential only chooses the next point. Each energy is then a single point with a search for lower electronic states, magnetic ones included. The values in HSE06-D3(BJ), optB88-vdW, rev-vdW-DF2 and ωB97M-V are such single points on r²SCAN+rVV10's structures, and not those methods' own minima or saddles.", "search": "The structures were proposed by the potential PET-MAD (PET-MAD-S 1.6, learned from r²SCAN without spin), with D3(BJ) added. For binding, the whole precursor was dropped on the layer from up to 30 starts, and the lowest were briefly annealed with the layer. A reaction's own start counts as bound too, unless the potential's way in to it has a hump that would hinder it. A lower start behind such a hump is noted, or listed as a reaction if it binds by over 1.8 eV. Each search's energies count from the lowest, in DFT, of a few forms of the layer alone, among them any lower one that it had itself made. These reactions were searched, unless a note says otherwise: the sort that is fastest on the clean face and up to two others, at the roomiest places that the layer leaves, and the likeliest of a few sorts of attack on the inhibitor. For each, the precursor was lowered into the layer from up to 30 starts, held with its bonds half made, and annealed. The lowest structures were climbed to saddles, or scanned along those bonds. Where the top was low, the precursor was also drawn back out by stages, to look for a higher point on its way in. DFT then converged the best path's top and its products, but didn't follow the path between them. A saddle has a negative curvature in DFT along the reacting bonds, and may have soft unstable motions besides. Where none was reached, the top is a structure that springs held, without the springs' energy, which can lie above or below the true saddle. Where the way in has a top too, the values are for the one whose free energy at 500 K is estimated to be higher, and each rate takes whichever is higher by its own method and temperature. A second learned potential also annealed some of the best structures, and its structure is used where DFT found that clearly lower. Where that had lowered a saddle much, its products were also relaxed from there, and are given if they're clearly lower. A lower pose or path, or another reaction altogether, may exist.", "states": "All of these are r²SCAN+rVV10's, unless a key names another method. An atom's number is its place in the cell, and a bonded neighbour is any atom within about 1.3 times the sum of the covalent radii, which at a saddle can be a mere contact. Energies count from the surface before the step, with any arriving gas far away. A slab's gap and edges are those of the whole thin slab at its k-points, surface states and underside included, so they aren't the material's own. The dipole is the whole cell's, and is positive where its positive end is on top. The room above a site is the mean distance to the inhibitors' nearest heavy atom from points 1.5, 3 and 4.5 Å above it, each counted up to 6 Å. Positions are those of the precursor and the atoms that hold it, with the vacuum along +z.", "rates": "Rates are by transition-state theory, from each named method's energies on r²SCAN+rVV10's structures, with a value for each temperature. The spread is the range of the methods' logarithms. rev-vdW-DF2 and optB88-vdW are close kin, so their agreement shows little. Gases are ideal, with their translation, rigid rotation, symmetry number and spin. Estimated vibrations come from a rule of ours, which turns a gas's rigid motions into soft vibrations and is fitted to calculated ones, so their prefactors are only typical ones. On 919 calculated states, most of them outside that fit, it misses the free energy's thermal part by 12% on average (about 13-fold in a rate at 280 °C), and by far more with bulky ligands, so it's shifted to match a like calculated state where there is one. For a bulky precursor that is bonded or reacting on an insulator's layer, that shift instead comes from fits of ours to how tightly its structure is held, made on about 4,000 calculated states. With each face left out in turn, they miss those states' thermal part by 5% on average (about threefold in a rate at 250 °C). They're less sure in the most crowded states, and at a top that is no saddle. Every site is taken to cover 0.2 nm², to match the calculated one, to ignore its neighbours and to trap each molecule that strikes it while it's empty. Desorption follows from that by detailed balance. “At once” marks a constant over kT/h, about 10¹³ s⁻¹, where this theory fails and no spread is given. A reaction's rate is how fast an unreacted site is converted for good, if that were its only reaction. A product can fall back until its by-product leaves, or until a further step uses it up, which is assumed to take a second. Only the time that a site spends unreacted is counted, so a rate can exceed that step's. The rate includes the wait for a molecule, so it can't exceed the collisions, and methods that all reach that limit may still differ on the barrier. Tunnelling, other conformers and a weakly bound molecule's free gliding are left out, so the spread isn't the whole error. These are single steps on an ideal face, and not rates of growth."}, "known_errors": ["This method's transition states missed our check against measurements: r²SCAN+rVV10 put 18 of 19, mostly of small molecules on silicon and metals, lower against the gas than experiments do, and was off by 0.38 eV on average (76% of their mean size, or 3.7 decades in a rate at 250 °C), and rev-vdW-DF2 by 0.30 eV (59%). A second check judged r²SCAN+rVV10's mean errors by pass marks that we fixed beforehand. Its measurements are mostly of small molecules, and its desorptions mostly of weakly bound ones, near 200 K. The 55 free-energy barriers to desorption from metals were 22% off, mostly too high, which passes, but is no better than guessing one value for all (rev-vdW-DF2 was 30% off, mostly too low, and misses). Without Au and Ag r²SCAN+rVV10's error is 32%, which would miss. The 31 on bare oxides and graphite were 18% off, which passes (rev-vdW-DF2 was 29% off, and misses). The 20 prefactors of desorption were 1.5 decades off, mostly too high, which only just passes, but is no better than guessing one value for all. The 16 free-energy barriers to a first reaction on metals were 26% off, mostly too low, which misses (rev-vdW-DF2 was 26% off, mostly too low, and misses). The 14 free-energy barriers to a layer's decomposition on metals were 51% off, mostly too high, which misses, and is no better than guessing one value for all (rev-vdW-DF2 was 50% off, and misses). The worst was four times too high, in a perfect layer that left its fragments no free site, and 3 more layers gave no value. The 10 chances that a precursor reacts at a collision were 4.2 decades off, too high in 8, which misses, and is no better than guessing one value for all (rev-vdW-DF2 was 4.0 decades off, too high in 8, and misses). About half of those references are our estimates from the dose that saturates a face, whereas the calculation is for its best site. The 12 chances that H₂ or CH₄ reacts at a collision with a metal were 1.6 decades off, too high in 12, which passes (rev-vdW-DF2 was 1.0 decades off, too high in 10, and passes). The 43 full layers' densities were 27% off, which misses. On metals the outcome was right for 42 of 43 molecules that react on heating, and 18 of 27 that leave whole, which misses. Another 5 of its slowest cases hadn't ended. No rate was checked for a precursor of Mo, Ru or Hf, on a native oxide, or for any precursor on a layer.", "The layer is one packing in a small periodic cell, on an ideal slab, and a missing molecule repeats in every cell. A real layer has a range of gaps, and boundaries and dirt, and can spread aside to make room. A co-reactant can also change it, as by hydrolysing a silane's remaining ligands. So these numbers don't say whether a real film grows. No barrier in a layer has been checked against a measurement.", "Forty cases on layers were searched again, from another seed and with twice the effort. In r²SCAN+rVV10, 76 bound states moved by 0.06 eV on average (5% of the binding), and three were lower by 0.2 to 0.9 eV. 126 reactions' tops moved by 0.15 eV (13% of their mean distance from the gas's level): 12 were lower by 0.2 to 1.3 eV, and 14 higher by 0.2 to 1.0. So the fastest rate at 250 °C moved over a hundredfold on 17 of 75 faces. Both searches share their potentials and their rules for sites, and can miss the same path.", "Outside the rates, energies are electronic ones, extrapolated to no smearing, with no zero-point, thermal or entropy terms and no spin–orbit coupling. They hold for this slab and coverage, and the slab's size wasn't varied for this case.", "These are calculated steps on ideal slabs, and no forecast of whether or where a film grows, even where the methods agree. A rule that we built on such steps called 22 of 50 published cases of selective deposition rightly (44%), where always saying “no selectivity” gets 25.", "The Si₃N₄ slab isn't in its lowest form. The values here count from the slab as it was prepared, unless they say otherwise."], "doubts": ["This is one patch of 1.2 nm² of one glass, whose sites differ from each other and from other patches'. Its top has tetrahedra that share an edge, which may be unusually reactive."], "on_the_full_layer": {"the_layer_alone": {"room_above_the_roomiest_site_Å": 3.5, "gap_eV": {"r²SCAN+rVV10": 3.92, "HSE06-D3(BJ)": 4.49}, "band_edges_from_the_vacuum_eV": {"r²SCAN+rVV10": {"highest_filled": -4.48, "lowest_empty": -0.56}, "HSE06-D3(BJ)": {"highest_filled": -5.11, "lowest_empty": -0.61}}, "dipole_e_Å": 0.53}, "binding": {"value": {"quantity": "adsorption energy of the whole precursor, which is negative where it binds", "eV": {"r²SCAN+rVV10": -0.91, "HSE06-D3(BJ)": -0.9, "optB88-vdW": -1.18, "rev-vdW-DF2": -0.78, "ωB97M-V": -1.1}, "agreement": "The slab's 5 methods with dispersion agree on the sign, and span 0.40 eV, or 44% of r²SCAN+rVV10's value."}, "held_by": "no bond or hydrogen bond, going by distances", "shortest_distances_Å": {"its H to an inhibitor's O": 2.3}, "height_of_its_Ru_above_the_undisturbed_layer's_highest_heavy_atom_Å": -0.6, "bader_charge_of_the_bound_molecule_e": 0.03, "notes_on_the_results": {"doubts": ["The search met a form of the layer that lies 0.24 eV below the one that it was given, and its energies count from that."]}}, "reactions": [{"sort": "exchange of its EtCp with the face's N–H", "equation": "N–H* + Ru(EtCp)₂ → N–Ru(EtCp)* + EtCpH"}, {"sort": "an attack at the inhibitor's own N–H", "equation": "[C₉H₂₁NO₃Si]H* + Ru(EtCp)₂ → [C₉H₂₁NO₃Si]Ru(EtCp)* + EtCpH"}], "rates": {"celsius": [150, 250, 350], "gas_pressure_Pa": 10, "log10_collisions_with_a_site_per_second": [4.2, 4.1, 4.1], "the_whole_molecule": {"vibrations": "estimated", "entropy_of_adsorption_J_per_mol_K_at_250_C_and_1_bar": -198, "desorption": {"log10_prefactor_per_second_at_250_C": 18.2, "arrhenius_activation_energy_eV_at_250_C": {"r²SCAN+rVV10": 0.8, "rev-vdW-DF2": 0.67, "optB88-vdW": 1.07, "HSE06-D3(BJ)": 0.79, "ωB97M-V": 0.99}, "log10_rate_constant_per_second": {"r²SCAN+rVV10": [8.7, 10.5, 11.7], "rev-vdW-DF2": [10.3, 11.8, 12.8], "optB88-vdW": [5.5, 7.9, 9.6], "HSE06-D3(BJ)": [8.8, 10.6, 11.8], "ωB97M-V": [6.4, 8.7, 10.2], "spread": [4.8, 3.9, 3.2]}}, "log10_share_of_sites_taken_if_it_did_not_react": {"r²SCAN+rVV10": [-4.5, -6.4, -7.6], "rev-vdW-DF2": [-6.1, -7.7, -8.7], "optB88-vdW": [-1.3, -3.8, -5.5], "HSE06-D3(BJ)": [-4.6, -6.5, -7.8], "ωB97M-V": [-2.3, -4.6, -6.1], "spread": [4.8, 3.9, 3.2]}}, "reactions": [{"equation": "N–H* + Ru(EtCp)₂ → N–Ru(EtCp)* + EtCpH"}, {"equation": "[C₉H₂₁NO₃Si]H* + Ru(EtCp)₂ → [C₉H₂₁NO₃Si]Ru(EtCp)* + EtCpH, where the inhibitor's group is in square brackets", "vibrations": "estimated", "over_its_transition_state_from_the_bound_molecule": {"log10_prefactor_per_second_at_250_C": 12.6, "log10_rate_constant_per_second": {"r²SCAN+rVV10": [-30.6, -22.3, -16.7], "rev-vdW-DF2": [-28.1, -20.4, -15.1], "optB88-vdW": [-27.7, -20.0, -14.8], "HSE06-D3(BJ)": [-32.8, -24.2, -18.3], "ωB97M-V": [-37.4, -27.9, -21.4], "spread": [9.7, 7.9, 6.6]}}, "log10_rate_per_site_per_second_if_it_were_the_only_reaction": {"r²SCAN+rVV10": [-35.1, -28.7, -24.4], "rev-vdW-DF2": [-34.2, -28.0, -23.8], "optB88-vdW": [-29.0, -23.8, -20.3], "HSE06-D3(BJ)": [-37.5, -30.7, -26.0], "ωB97M-V": [-39.7, -32.4, -27.5], "spread": [10.7, 8.6, 7.2]}}]}}, "on_the_layer_with_one_molecule_missing": {"the_layer_alone": {"room_above_the_roomiest_site_Å": 4.6, "gap_eV": {"r²SCAN+rVV10": 3.82, "HSE06-D3(BJ)": 4.35}, "band_edges_from_the_vacuum_eV": {"r²SCAN+rVV10": {"highest_filled": -4.3, "lowest_empty": -0.49}, "HSE06-D3(BJ)": {"highest_filled": -4.93, "lowest_empty": -0.58}}, "dipole_e_Å": 0.65}, "binding": {"value": {"quantity": "adsorption energy of the whole precursor, which is negative where it binds", "eV": {"r²SCAN+rVV10": -1.2, "HSE06-D3(BJ)": -1.26, "optB88-vdW": -1.51, "rev-vdW-DF2": -1.07, "ωB97M-V": -1.38}, "agreement": "The slab's 5 methods with dispersion agree on the sign, and span 0.44 eV, or 37% of r²SCAN+rVV10's value."}, "held_by": "no bond or hydrogen bond, going by distances", "shortest_distances_Å": {"its C to the face's H": 2.38}, "height_of_its_Ru_above_the_undisturbed_layer's_highest_heavy_atom_Å": -3.5, "bader_charge_of_the_bound_molecule_e": 0.01}, "reactions": [{"sort": "exchange of its EtCp with the face's N–H", "equation": "N–H* + Ru(EtCp)₂ → N–Ru(EtCp)* + EtCpH"}, {"sort": "an attack at the inhibitor's own N–H", "equation": "[C₉H₂₁NO₃Si]H* + Ru(EtCp)₂ → [C₉H₂₁NO₃Si]Ru(EtCp)* + EtCpH", "outcome": "DFT converged a saddle, which in the learned potential leads from the whole precursor to the products. On the way in between the inhibitors, the potential found no hump that lay above both its own top of the reaction and a level 1.1 eV under the gas.", "values": [{"quantity": "energy of the saddle, from the layer and the gas apart", "eV": {"r²SCAN+rVV10": 2.14, "HSE06-D3(BJ)": 2.29, "optB88-vdW": 1.72, "rev-vdW-DF2": 2.17, "ωB97M-V": 2.44}, "agreement": "The slab's 5 methods with dispersion agree on the sign, and span 0.72 eV, or 34% of r²SCAN+rVV10's value."}, {"quantity": "barrier, from the bound precursor to the saddle", "eV": {"r²SCAN+rVV10": 3.34, "HSE06-D3(BJ)": 3.55, "optB88-vdW": 3.24, "rev-vdW-DF2": 3.24, "ωB97M-V": 3.82}, "agreement": "The slab's 5 methods with dispersion span 0.58 eV, or 17% of r²SCAN+rVV10's value."}, {"quantity": "reaction energy with all the products on the surface, from the layer and the gas apart", "eV": {"r²SCAN+rVV10": 1.75, "HSE06-D3(BJ)": 1.91, "optB88-vdW": 1.3, "rev-vdW-DF2": 1.8, "ωB97M-V": 1.95}, "agreement": "The slab's 5 methods with dispersion agree on the sign, and span 0.65 eV, or 37% of r²SCAN+rVV10's value."}, {"quantity": "reaction energy with its last product in the gas, from the layer and the gas apart", "eV": {"r²SCAN+rVV10": 2.44, "HSE06-D3(BJ)": 2.42, "optB88-vdW": 2.16, "rev-vdW-DF2": 2.44, "ωB97M-V": 2.56}, "agreement": "The slab's 5 methods with dispersion agree on the sign, and span 0.40 eV, or 16% of r²SCAN+rVV10's value."}], "states": [{"state": "the reaction's top", "energy_eV": 2.14, "lengths_Å": {"H120–C144": 1.26, "Ru143–N106": 2.12, "N106–H120": 1.48, "Ru143–C144": 3.07, "Ru143–C145": 3.24, "Ru143–C148": 2.63, "Ru143–C149": 2.16, "Ru143–C150": 2.38}, "height_of_its_Ru_above_the_undisturbed_layer's_highest_heavy_atom_Å": -5.0, "bonded_neighbours_Å": {"N106": "C107 1.48, Si69 1.76, Ru143 2.12", "H120": "C144 1.26", "Ru143": "N106 2.12, C161 2.16, C149 2.16, C165 2.17, C166 2.17, C164 2.18, C160 2.18, C150 2.38", "C144": "H151 1.09, H120 1.26, C145 1.45, C150 1.48"}, "bader_charges_e": {"N106": -1.51, "H120": 0.28, "Ru143": 0.79, "C144": -0.13}, "gap_eV": {"r²SCAN+rVV10": 1.99, "HSE06-D3(BJ)": 2.96}, "dipole_e_Å": 0.65}, {"state": "the products on the surface", "energy_eV": 1.75, "lengths_Å": {"H120–C144": 1.1, "Ru143–N106": 2.06, "N106–H120": 2.52, "Ru143–C144": 3.11, "Ru143–C145": 3.24, "Ru143–C148": 2.69, "Ru143–C149": 2.11, "Ru143–C150": 2.22}, "height_of_its_Ru_above_the_undisturbed_layer's_highest_heavy_atom_Å": -5.0, "bonded_neighbours_Å": {"N106": "C107 1.46, Si69 1.72, Ru143 2.06", "H120": "C144 1.10", "Ru143": "N106 2.06, C149 2.11, C166 2.18, C165 2.19, C161 2.20, C160 2.22, C150 2.22, C164 2.23", "C144": "H120 1.10, H151 1.10, C145 1.50, C150 1.51"}, "bader_charges_e": {"N106": -1.59, "H120": 0.05, "Ru143": 0.86, "C144": 0.03}, "gap_eV": {"r²SCAN+rVV10": 1.28, "HSE06-D3(BJ)": 2.22}, "dipole_e_Å": 0.85}, {"state": "the surface without what leaves", "energy_eV": 2.44, "lengths_Å": {"Ru143–N106": 1.91}, "height_of_its_Ru_above_the_undisturbed_layer's_highest_heavy_atom_Å": -5.9, "bonded_neighbours_Å": {"N106": "C107 1.46, Si69 1.73, Ru143 1.91", "Ru143": "N106 1.91, C161 2.10, C164 2.10, C160 2.13, C165 2.17, C166 2.21"}, "bader_charges_e": {"N106": -1.55, "Ru143": 0.71}, "gap_eV": {"r²SCAN+rVV10": 2.53, "HSE06-D3(BJ)": 3.65}, "dipole_e_Å": 0.62}]}], "rates": {"celsius": [150, 250, 350], "gas_pressure_Pa": 10, "log10_collisions_with_a_site_per_second": [4.2, 4.1, 4.1], "the_whole_molecule": {"vibrations": "estimated", "entropy_of_adsorption_J_per_mol_K_at_250_C_and_1_bar": -198, "desorption": {"log10_prefactor_per_second_at_250_C": 18.2, "arrhenius_activation_energy_eV_at_250_C": {"r²SCAN+rVV10": 1.09, "rev-vdW-DF2": 0.96, "optB88-vdW": 1.4, "HSE06-D3(BJ)": 1.14, "ωB97M-V": 1.27}, "log10_rate_constant_per_second": {"r²SCAN+rVV10": [5.3, 7.8, 9.4], "rev-vdW-DF2": [6.8, 9.0, 10.5], "optB88-vdW": [1.5, 4.8, 6.9], "HSE06-D3(BJ)": [4.6, 7.2, 9.0], "ωB97M-V": [3.1, 6.0, 7.9], "spread": [5.3, 4.2, 3.6]}}, "log10_share_of_sites_taken_if_it_did_not_react": {"r²SCAN+rVV10": [-1.1, -3.6, -5.3], "rev-vdW-DF2": [-2.6, -4.9, -6.4], "optB88-vdW": [0.0, -0.7, -2.8], "HSE06-D3(BJ)": [-0.5, -3.1, -4.9], "ωB97M-V": [0.0, -1.9, -3.9], "spread": [2.6, 4.2, 3.6]}}, "reactions": [{"equation": "N–H* + Ru(EtCp)₂ → N–Ru(EtCp)* + EtCpH"}, {"equation": "[C₉H₂₁NO₃Si]H* + Ru(EtCp)₂ → [C₉H₂₁NO₃Si]Ru(EtCp)* + EtCpH, where the inhibitor's group is in square brackets", "vibrations": "estimated", "over_its_transition_state_from_the_bound_molecule": {"log10_prefactor_per_second_at_250_C": 12.1, "log10_rate_constant_per_second": {"r²SCAN+rVV10": [-26.3, -18.9, -14.0], "rev-vdW-DF2": [-25.0, -18.0, -13.1], "optB88-vdW": [-25.0, -17.9, -13.1], "HSE06-D3(BJ)": [-28.7, -20.9, -15.6], "ωB97M-V": [-31.9, -23.5, -17.8], "spread": [6.9, 5.6, 4.7]}}, "log10_rate_per_site_per_second_if_it_were_the_only_reaction": {"r²SCAN+rVV10": [-27.4, -22.6, -19.3], "rev-vdW-DF2": [-27.7, -22.9, -19.5], "optB88-vdW": [-25.0, -18.6, -15.9], "HSE06-D3(BJ)": [-29.2, -24.0, -20.5], "ωB97M-V": [-32.0, -25.4, -21.7], "spread": [7.0, 6.8, 5.8]}}]}}, "run_times": ["annealing of the layer with the learned potential PET-MAD and D3(BJ), 2 runs (142 to 179 atoms): 1,279 to 1,870 s each on 16 vCPUs (AMD EPYC).", "search for the precursor's poses on the layer with the learned potential PET-MAD and D3(BJ), 2 runs (175 to 212 atoms): 987 to 1,087 s each on 16 vCPUs (AMD EPYC).", "search for the precursor's reaction in the layer with the learned potential PET-MAD and D3(BJ), 4 runs (175 to 212 atoms): 2,914 to 5,890 s each on 16 vCPUs (AMD EPYC, Intel Xeon).", "r²SCAN+rVV10 relaxation of a molecule in the DFT code, with the learned potential PET-MAD choosing the steps, 2 runs (33 atoms): 48 to 336 s each on 16 vCPUs (AMD EPYC).", "r²SCAN+rVV10 single point of a molecule in the DFT code, with a search for lower electronic states (33 atoms): 36 s on 16 vCPUs (AMD EPYC).", "r²SCAN+rVV10 relaxation, with the learned potential PET-MAD choosing the steps, 26 runs (142 to 212 atoms): 27 to 340 s each on 16 vCPUs (AMD EPYC, Intel Xeon).", "anneals by molecular dynamics, and relaxations with a learned potential, and not DFT, 6 runs (175 to 212 atoms): 157 to 199 s each on one shared H100.", "r²SCAN+rVV10 single point, with a search for lower electronic states, 18 runs (142 to 212 atoms): 70 to 608 s each on 16 vCPUs (AMD EPYC, Intel Xeon).", "r²SCAN+rVV10 search for a saddle in the DFT code, with the learned potential PET-MAD choosing the steps, 8 runs (175 to 212 atoms): 130 to 271 s each on 16 vCPUs (AMD EPYC, Intel Xeon).", "r²SCAN+rVV10 relaxation of a molecule in the DFT code, with the learned potential PET-MAD choosing the steps (17 atoms): 26 s on 8 vCPUs (AMD EPYC).", "r²SCAN+rVV10 single point of a molecule in the DFT code, with a search for lower electronic states (17 atoms): 52 s on 8 vCPUs (AMD EPYC).", "rev-vdW-DF2 single point, with a search for lower electronic states, 4 runs (142 to 179 atoms): 51 to 204 s each on 16 vCPUs (AMD EPYC, Intel Xeon).", "optB88-vdW single point, with a search for lower electronic states, 4 runs (142 to 179 atoms): 43 to 54 s each on 16 vCPUs (AMD EPYC, Intel Xeon).", "HSE06-D3(BJ) single point, with a search for lower electronic states, 4 runs (142 to 179 atoms): 269 to 632 s each on 16 vCPUs (Intel Xeon).", "ωB97M-V single point, with a search for lower electronic states, 4 runs (142 to 179 atoms): 668 to 2,451 s each on 16 vCPUs (AMD EPYC, Intel Xeon).", "rev-vdW-DF2 single point of a molecule in the DFT code, with a search for lower electronic states (33 atoms): 32 s on 16 vCPUs (AMD EPYC).", "optB88-vdW single point of a molecule in the DFT code, with a search for lower electronic states (33 atoms): 22 s on 16 vCPUs (AMD EPYC).", "HSE06-D3(BJ) single point of a molecule in the DFT code, with a search for lower electronic states (33 atoms): 10 s on one H200.", "ωB97M-V single point of a molecule in the DFT code, with a search for lower electronic states (33 atoms): 20 s on one H200.", "rev-vdW-DF2 single point of a molecule in the DFT code, with a search for lower electronic states (17 atoms): 24 s on 8 vCPUs (AMD EPYC).", "optB88-vdW single point of a molecule in the DFT code, with a search for lower electronic states (17 atoms): 18 s on 8 vCPUs (AMD EPYC).", "HSE06-D3(BJ) single point of a molecule in the DFT code, with a search for lower electronic states (17 atoms): 34 s on 8 vCPUs (AMD EPYC).", "ωB97M-V single point of a molecule in the DFT code, with a search for lower electronic states (17 atoms): 67 s on 8 vCPUs (AMD EPYC).", "rev-vdW-DF2 single points on 7 structures in the DFT code, with a search for lower electronic states, 2 runs (175 to 212 atoms): 1,035 to 1,281 s each on 16 vCPUs (Intel Xeon).", "optB88-vdW single points on 7 structures in the DFT code, with a search for lower electronic states, 2 runs (175 to 212 atoms): 383 to 464 s each on 16 vCPUs (AMD EPYC, Intel Xeon).", "HSE06-D3(BJ) single points on 7 structures in the DFT code, with a search for lower electronic states, 2 runs (175 to 212 atoms): 2,754 to 3,192 s each on 16 vCPUs (Intel Xeon).", "a run of the DFT code that needed more memory (212 atoms): 5,600 s on 16 vCPUs (Intel Xeon).", "ωB97M-V single points on 7 structures in the DFT code, with a search for lower electronic states (212 atoms): 9,993 s on 32 vCPUs (Intel Xeon).", "ωB97M-V single points on 7 structures in the DFT code, with a search for lower electronic states (175 atoms): 11,056 s on 16 vCPUs (Intel Xeon)."]}